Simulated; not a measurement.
{"formula": "C8H21NO4S", "space_group": "P-1", "property": "Bader charges", "method": {"name": "r²SCAN+rVV10, with Bader's analysis of the density", "program": "our DFT code", "known_error": "In our tests on over 100 crystals, our DFT code's and VASP's mean charges of an element differed by 0.01 e in the median, and by about 0.3 e at most, in perchlorates, where our DFT code's match a calculation with all the electrons."}, "notes": ["Sites are numbered by element in the order of the structure's list, and are given only where an element's atoms differ by 0.05 e or more.", "A Bader charge is not an oxidation state: in a salt it's usually smaller, and in an alloy it also counts how the atoms share the space.", "Our own script averages the atoms' charges, and gives any maximum of the density on a bond between two like atoms of a non-metal or metalloid to those atoms.", "The remaining notes are on the crystal's structure and ground state.", "In a crystal of molecules, the gap in r²SCAN+rVV10 was typically 35 to 45% narrower than by G₀W₀ in our tests."], "values": {"mean_charges_e": {"C": 0.07, "H": 0.1, "O": -1.39, "N": -1.11, "S": 4.03}, "charges_of_unlike_sites_e": {"C1": -0.04, "C2": -0.02, "C3": 0.07, "C4": 0.07, "C5": -0.02, "C6": 0.27, "C7": 0.27, "C8": -0.02, "H1": 0.0, "H2": 0.03, "H3": 0.01, "H4": 0.49, "H5": 0.02, "H6": 0.01, "H7": 0.03, "H8": 0.5, "H9": 0.03, "H10": 0.02, "H11": 0.01, "H12": 0.0, "H13": 0.01, "H14": 0.07, "H15": 0.06, "H16": 0.0, "H17": 0.0, "H18": 0.06, "H19": 0.06, "H20": 0.02, "H21": 0.66, "O1": -1.42, "O2": -1.42, "O3": -1.32, "O4": -1.41}, "mean_basin_volumes_Å3": {"C": 8.6, "H": 5.9, "O": 17.0, "N": 10.0, "S": 3.7}}, "structure": {"cell": {"a": 8.027, "b": 8.258, "c": 9.656, "alpha": 64.49, "beta": 89.7, "gamma": 75.19}, "sites": [["C", "2i", 0.0545, 0.2801, 0.1983], ["C", "2i", 0.168, 0.2377, 0.8273], ["C", "2i", 0.1699, 0.0627, 0.8095], ["C", "2i", 0.208, 0.3359, 0.2383], ["C", "2i", 0.2446, 0.8881, 0.9612], ["C", "2i", 0.275, 0.0496, 0.681], ["C", "2i", 0.2998, 0.1993, 0.3997], ["C", "2i", 0.341, 0.3392, 0.1242], ["H", "2i", -0.0038, 0.3738, 0.0796], ["H", "2i", 0.0478, 0.7164, 0.7273], ["H", "2i", 0.0367, 0.068, 0.7789], ["H", "2i", 0.0725, 0.1671, 0.505], ["H", "2i", 0.0988, 0.1383, 0.2086], ["H", "2i", 0.0925, 0.244, 0.92], ["H", "2i", 0.1119, 0.366, 0.7224], ["H", "2i", 0.1547, 0.3249, 0.5205], ["H", "2i", 0.163, 0.4751, 0.2339], ["H", "2i", 0.1666, 0.8914, 0.0535], ["H", "2i", 0.2493, 0.7602, 0.9513], ["H", "2i", 0.3001, 0.2353, 0.8572], ["H", "2i", 0.2834, 0.4373, 0.0059], ["H", "2i", 0.2937, 0.9147, 0.6797], ["H", "2i", 0.3414, 0.0576, 0.4102], ["H", "2i", 0.3763, 0.88, 0.998], ["H", "2i", 0.3879, 0.2011, 0.1273], ["H", "2i", 0.4012, 0.0724, 0.6933], ["H", "2i", 0.4116, 0.2387, 0.425], ["H", "2i", 0.4522, 0.3786, 0.1512], ["H", "2i", 0.4649, 0.4516, 0.6479], ["O", "2i", 0.1611, 0.8468, 0.484], ["O", "2i", 0.1752, 0.5664, 0.4543], ["O", "2i", 0.3777, 0.5649, 0.6451], ["O", "2i", 0.4011, 0.724, 0.3687], ["N", "2i", 0.187, 0.1939, 0.5242], ["S", "2i", 0.2722, 0.6812, 0.4778]], "relaxed_in": "r²SCAN+rVV10", "starting_structure": "a measured one from the Crystallography Open Database"}, "ground_state": {"method": "r²SCAN+rVV10", "program": "our DFT code", "energy_above_hull_meV_per_atom": 80, "magnetic_order": "none"}, "notes_on_the_results": {"notes": ["The remaining notes are on the crystal's structure and ground state.", "Its volume ends 6% smaller than in the measured structure from which it began. The calculation leaves out thermal and zero-point expansion."]}, "run_times": {"this_property": ["Our DFT code, r²SCAN+rVV10 single point with Bader charges (70 atoms, 80 k-points): 44 s on 16 vCPUs (AMD EPYC)."]}}